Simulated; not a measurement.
{"formula": "Ba4CaTi5O15", "space_group": "P4/mmm", "property": "relaxed structure and formation energy", "method": {"name": "r²SCAN", "program": "dft", "known_error": "On oxides and halides in our tests, it missed measured formation enthalpies by 0.07 eV per atom and volumes by 1% on average. Its competing phases and elements may have used any of our builds. Put on one zero, their energies agreed within 0.13 meV per atom in nine of ten, but about one magnetic run in fifty ended in another state."}, "notes": ["A learned potential took the relaxation's first steps, and DFT finished it. No distortion of lower symmetry was looked for, except any that an order of spins or orbitals brings, so the crystal may be unstable against one.", "The hull is built from a list of measured and predicted phases of these elements, in the same method. Most of those were relaxed by a learned potential and then loosely by DFT, which in a few left the potential's cell as it was.", "In our tests the cohesive energies of 22 transition metals missed by 0.4 eV per atom on average, and a compound carries its elements' errors in proportion.", "A label such as Ba1 counts that element's sites, in the structure's order.", "The formation energy is relative to bcc Ba, fcc Ca, ω-Ti (lower in r²SCAN than its usual form) and O₂ molecules.", "Our list of phases has no other structure of this formula, so none was compared.", "The relaxed crystal is itself among the listed phases, one from the Materials Project.", "The gap in r²SCAN is typically 20 to 30% too narrow, by our tests."], "caution": "Some of these results are doubtful; see the notes after them.", "values": {"formation_energy_eV_per_atom": -3.394, "energy_above_hull_meV_per_atom": 22, "cohesive_energy_eV_per_atom": 6.44, "band_gap_eV": 2.16, "density_g_per_cm3": 5.69, "volume_Å3_per_atom": 12.48, "magnetic_order": "none", "dimensions_of_bonding": 3, "is_polar": false, "nearest_neighbours_Å": {"Ti–O": 1.88, "Ca–O": 2.7, "Ba–O": 2.81}, "neighbours": {"Ba1 and Ba2": "12 O at 2.81 to 2.85 Å [BaO₁₂ cuboctahedron]", "Ca": "12 O (8 at 2.70 and 4 at 2.81 Å) [CaO₁₂ cuboctahedron]", "Ti1, Ti2 and Ti3": "6 O at 1.88 to 2.02 Å [TiO₆ octahedron]", "O1": "2 Ti at 1.88 Å (180° apart) and 4 Ca at 2.81 Å", "O2, O3, O4 and O6": "2 Ti at 1.98 to 2.02 Å (180° apart) and 4 Ba at 2.81 to 2.82 Å", "O5": "2 Ti at 1.98 Å (177° apart), 2 Ca at 2.70 Å and 2 Ba at 2.85 Å"}, "shortest_distances_of_other_pairs_Å": {"Ca–Ti": 3.38, "Ba–Ti": 3.45, "Ti–Ti": 3.77, "Ba–Ca": 3.89, "Ba–Ba": 3.97, "Ca–Ca": 3.97}, "lowest_mixture_of_other_formulas": [{"formula": "BaTiO3", "space_group": "R3m", "share_of_atoms": 0.8, "formation_energy_eV_per_atom": -3.408, "structure_is_from": "the Materials Project"}, {"formula": "CaTiO3", "space_group": "Pnma", "share_of_atoms": 0.2, "formation_energy_eV_per_atom": -3.447, "structure_is_from": "the Materials Project"}], "energy_above_that_mixture_meV_per_atom": 22}, "structure": {"cell": {"a": 3.967, "c": 19.827}, "sites": [["Ba", "2g", 0, 0, 0.196], ["Ba", "2g", 0, 0, 0.3988], ["Ca", "1a", 0, 0, 0], ["Ti", "1d", 0.5, 0.5, 0.5], ["Ti", "2h", 0.5, 0.5, 0.095], ["Ti", "2h", 0.5, 0.5, 0.2975], ["O", "1c", 0.5, 0.5, 0], ["O", "2e", 0, 0.5, 0.5], ["O", "2h", 0.5, 0.5, 0.1966], ["O", "2h", 0.5, 0.5, 0.3988], ["O", "4i", 0, 0.5, 0.0925], ["O", "4i", 0, 0.5, 0.2974]], "relaxed_in": "r²SCAN", "before_relaxation": {"source": "a calculated one from the Materials Project", "space_group": "P4/mmm", "cell": {"a": 4.009, "c": 20.038}, "sites": [["Ba", "2g", 0, 0, 0.1983], ["Ba", "2g", 0, 0, 0.4], ["Ca", "1a", 0, 0, 0], ["Ti", "1d", 0.5, 0.5, 0.5], ["Ti", "2h", 0.5, 0.5, 0.0958], ["Ti", "2h", 0.5, 0.5, 0.2993], ["O", "1c", 0.5, 0.5, 0], ["O", "2e", 0, 0.5, 0.5], ["O", "2h", 0.5, 0.5, 0.1983], ["O", "2h", 0.5, 0.5, 0.3998], ["O", "4i", 0, 0.5, 0.0933], ["O", "4i", 0, 0.5, 0.2997]]}}, "notes_on_the_results": {"notes": ["Through its 12 O, Ba1 shares faces with 5 Ba, 1 Ca and 8 Ti, and corners with 8 Ba and 4 Ca. Through its 12 O, Ba2 shares faces with 6 Ba and 8 Ti, and corners with 12 Ba. Through its 12 O, Ca shares faces with 2 Ba, 4 Ca and 8 Ti, and corners with 8 Ba and 4 Ca. Through their 6 O, Ti1 and Ti3 each share faces with 8 Ba, and corners with 6 Ti (Ti–O–Ti 180°). Through its 6 O, Ti2 shares faces with 4 Ba and 4 Ca, and corners with 6 Ti (Ti–O–Ti 177 to 180°).", "No moments survive from a start with parallel spins.", "Whether the band gap is direct is left open, since the calculated cell is nearly 5 copies of a smaller one, whose bands it folds together."]}, "run_times": {"relaxation_and_ground_state": ["The learned potential PET-MAD, first guess at the structure, which DFT may not use (25 atoms): 14 s on 4 vCPUs (AMD EPYC).", "r²SCAN single point, 2 runs (25 atoms): 14 s (32 k-points, spin-polarised) and 24 s (128 k-points) on 4 vCPUs (Intel Xeon 6975P-C).", "r²SCAN relaxation (25 atoms, 32 k-points, 5 steps): 21 s on 4 vCPUs (Intel Xeon 6975P-C).", "r²SCAN single point with band energies, 2 runs (25 atoms, 32 k-points): 13 s (bands at 6 k-points) and 19 s (bands at 40 k-points) on 4 vCPUs (Intel Xeon 6975P-C).", "Together these used 7.0 vCPU-minutes."]}}